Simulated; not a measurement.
{"formula": "Rb3MnBr7", "space_group": "P4/mbm", "property": "relaxed structure and formation energy", "method": {"name": "r²SCAN+U+rVV10 (U = 1.7 eV on Mn)", "program": "dft", "known_error": "On oxides and halides with a U in our tests, it missed measured formation enthalpies by 0.03 eV per atom and volumes by 2% on average. Its competing phases and elements may have used any of our builds. Put on one zero, their energies agreed within 0.13 meV per atom in nine of ten, but about one magnetic run in fifty ended in another state."}, "notes": ["A learned potential took the relaxation's first steps, and DFT finished it. No distortion of lower symmetry was looked for, except any that an order of spins or orbitals brings, so the crystal may be unstable against one.", "The hull is built from a list of measured and predicted phases of these elements, in the same method. Most of those were relaxed by a learned potential and then loosely by DFT, which in a few left the potential's cell as it was.", "The energies of the metals with a U, and of O₂, F₂ and Cl₂, each have a shift that is fitted to measured formation enthalpies.", "A label such as Rb1 counts that element's sites, in the structure's order.", "The formation energy is relative to bcc Rb, Mn's fitted energy and solid Br₂.", "Our list of phases has no other structure of this formula, so none was compared.", "In our tests on five chlorides and bromides, the gap in r²SCAN with a U was up to 1.5 eV too narrow.", "r²SCAN+U+rVV10 can choose the wrong magnetic order, or give one to a crystal that really has none."], "caution": "Some of these results are doubtful; see the notes after them.", "structure": {"cell": {"a": 10.108, "c": 7.186}, "sites": [["Rb", "2a", 0, 0, 0], ["Rb", "4h", 0.1735, 0.6735, 0.5], ["Mn", "2d", 0, 0.5, 0], ["Br", "2b", 0, 0, 0.5], ["Br", "4g", 0.1725, 0.6725, 0], ["Br", "8k", 0.3795, 0.8795, 0.2465]], "relaxed_in": "r²SCAN+U+rVV10 (U = 1.7 eV on Mn)", "before_relaxation": {"source": "a calculated one from the Alexandria database", "space_group": "P4/mbm", "cell": {"a": 10.411, "c": 7.328}, "sites": [["Rb", "2a", 0, 0, 0], ["Rb", "4h", 0.1739, 0.6739, 0.5], ["Mn", "2d", 0, 0.5, 0], ["Br", "2b", 0, 0, 0.5], ["Br", "4g", 0.1677, 0.6677, 0], ["Br", "8k", 0.3827, 0.8827, 0.239]]}}, "values": {"formation_energy_eV_per_atom": -1.394, "energy_above_hull_meV_per_atom": 76, "band_gap_eV": 0.28, "gap_is_direct": false, "least_direct_gap_eV": 0.51, "density_g_per_cm3": 3.94, "volume_Å3_per_atom": 33.37, "magnetic_order": "ferromagnetic", "kind_of_order_is_decided_in_this_method": true, "net_moment_μB_per_formula_unit": 3.0, "dimensions_of_bonding": 3, "is_polar": false, "nearest_neighbours_Å": {"Mn–Br": 2.47, "Rb–Br": 3.46}, "neighbours": {"Rb1": "6 Br (2 at 3.59 and 4 at 3.74 Å) [RbBr₆ octahedron; 8 more Br at 4.40 Å]", "Rb2": "10 Br at 3.46 to 3.74 Å", "Mn": "6 Br at 2.47 Å [MnBr₆ octahedron]", "Br1": "6 Rb (2 at 3.59 and 4 at 3.74 Å)", "Br2": "1 Mn at 2.47 Å and 4 Rb (2 at 3.59 and 2 at 3.74 Å)", "Br3": "1 Mn at 2.47 Å and 3 Rb (1 at 3.46 and 2 at 3.53 Å)"}, "lowest_mixture_of_other_formulas": [{"formula": "RbBr3", "space_group": "Pnma", "share_of_atoms": 0.364, "formation_energy_eV_per_atom": -1.063, "structure_is_by_analogy": true}, {"formula": "Rb4MnBr6", "space_group": "R-3c", "share_of_atoms": 0.333, "formation_energy_eV_per_atom": -1.812, "structure_is_by_analogy": true}, {"formula": "RbMnBr3", "space_group": "Pnma", "share_of_atoms": 0.303, "formation_energy_eV_per_atom": -1.585, "structure_is_by_analogy": true}], "energy_above_that_mixture_meV_per_atom": 76}, "notes_on_the_results": {"notes": ["Occupations of the d shells' natural orbitals, out of 1 for each spin, with U = 1.7 eV on Mn: Mn, majority 1.00 × 3, 0.76, 0.74 and minority 0.29, 0.27, 0.07 × 3.", "The electrons with a U may settle in several states, and this is the lowest that a search found in this cell.", "The band gap is indirect, from M to A. Both edges of the gap belong to the majority spin. The least direct gap within one spin lies at A."]}, "run_times": {"relaxation_and_ground_state": ["The learned potential PET-OMat, first guess at the structure, which DFT may not use (22 atoms): 11 s on 4 vCPUs (Intel Xeon).", "r²SCAN+U+rVV10 single point, 7 runs (22 atoms, spin-polarised): from 20 s (8 k-points, light settings) to 46 s (16 k-points) on 4 vCPUs (Intel Xeon), summing to 3.8 min.", "r²SCAN+U+rVV10 single point, 13 runs (spin-polarised): from 13 s (22 atoms, 24 k-points, light settings) to 48 s (44 atoms, 36 k-points) on 16 vCPUs (Intel Xeon), summing to 5.6 min.", "r²SCAN+U+rVV10 relaxation (22 atoms, 24 k-points, spin-polarised, 6 steps): 29 s on 16 vCPUs (Intel Xeon).", "r²SCAN+U+rVV10 search for the lowest filling of the orbitals (22 atoms, 4 k-points, spin-polarised, light settings): 40 s on 4 vCPUs (Intel Xeon).", "r²SCAN+U+rVV10 single point with band energies, 2 runs (22 atoms, 72 k-points, spin-polarised): 42 s (bands at 25 k-points) and 45 s (bands at 40 k-points) on 16 vCPUs (Intel Xeon).", "Together these used 2.3 vCPU-hours."]}}